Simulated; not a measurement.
{"formula": "GeS2", "space_group": "P2_1/c", "property": "point defect", "of": {"defect": "Al on Ge's site", "site": ["Ge", "4e", 0.1734, 0.6925, 0.7761]}, "method": {"name": "DD-RSH-CAM supercell at one k-point, with the atoms held where r²SCAN+rVV10 left them after a search in PBEsol, and corrected for its size", "program": "VASP 6.6.1, with our DFT code for the band gap and the permittivities, and pydefect 0.10.1 for the correction", "known_error": "Four deep acceptors' levels were 0.4 to 1.2 eV deeper than measured."}, "notes": ["VASP then ran DD-RSH-CAM on four of the defect's structures and on the perfect cell, with the atoms held. Those are the states that were stable in r²SCAN or might become so, and the hybrid hasn't tested any other charge. The valence-band top is the perfect cell's highest level, moved by r²SCAN's step from its k-point to the true top, and the gap of 4.4 eV is DD-RSH-CAM's by our DFT code. DD-RSH-CAM's share of exact exchange falls from 100% at short range to 22% at long range, which is the inverse of the crystal's electronic permittivity, and is half way between at 0.4 Å.", "This Al has no valence electron left to give once the defect's charge is −1, so at +1 the further holes are on the host's atoms, some of which may have formed a new bond. Only the nearest neighbours are listed, so longer bonds may be left out.", "The remaining notes are on the crystal's structure and ground state.", "A real form can lie above another if it is made at high pressure or temperature. DFT can also misrank two forms, as r²SCAN puts rutile above anatase, and hcp Co above bcc.", "The gap in r²SCAN+rVV10 is typically 20 to 30% too narrow, by our tests."], "caution": "Some of these results are doubtful; see the notes after them.", "values": {"host_band_gap_eV": 4.39, "stable_charges": [1, 0, -1], "transition_levels": [{"charges": "+1/0", "above_valence_band_eV": 0.96, "below_conduction_band_eV": 3.43}, {"charges": "0/-1", "above_valence_band_eV": 1.07, "below_conduction_band_eV": 3.32}]}, "structure": {"cell": {"a": 6.719, "b": 16.122, "c": 11.445, "beta": 90.79}, "sites": [["Ge", "4e", 0.1576, 0.1527, 0.279], ["Ge", "4e", 0.1734, 0.6925, 0.7761], ["Ge", "4e", 0.329, 0.1516, 0.7208], ["Ge", "4e", 0.3399, 0.5026, 0.7045], ["S", "4e", 0.0731, 0.1691, 0.5998], ["S", "4e", 0.1686, 0.6772, 0.2133], ["S", "4e", 0.1763, 0.6091, 0.622], ["S", "4e", 0.2213, 0.0364, 0.3779], ["S", "4e", 0.2727, 0.1129, 0.1053], ["S", "4e", 0.3293, 0.2442, 0.8633], ["S", "4e", 0.3332, 0.0257, 0.8006], ["S", "4e", 0.4202, 0.6677, 0.9019]], "relaxed_in": "r²SCAN+rVV10", "starting_structure": "a measured one from the Crystallography Open Database"}, "ground_state": {"method": "r²SCAN+rVV10", "program": "our DFT code", "energy_above_hull_meV_per_atom": 8, "magnetic_order": "none"}, "notes_on_the_results": {"notes": ["Charges from +1 to −1 were calculated, in a supercell of 96 atoms whose images lie 13.2 Å apart. There, at one mean-value k-point, away from Γ, VASP relaxed ten defect structures with PBEsol, and then, with r²SCAN+rVV10, the best at each charge that the defect held. A relaxation stops, often at its first step in the second functional, once it is predicted to gain under 4 meV more in the first or 8 meV in the second, and that gain is counted. One that runs out of steps may have up to 50 meV left. The size correction (after Kumagai and Oba) uses a static permittivity of 4.2 to 8.0 by axis. Of three sites it is on the one that is lowest at a charge of −1, by 0.01 and 0.11 eV in PBEsol. Its other charges were started only there, and on another site its levels may differ. Of the four sites that Ge has, only three were calculated.", "As the Fermi level rises through the gap, the defect's charge goes from +1 to 0, then −1. (+1/0) lies 0.96 eV above the valence-band top and 3.43 eV below the conduction-band bottom. (0/−1) lies 1.07 eV above the valence-band top and 3.32 eV below the conduction-band bottom.", "Counting from the valence-band top, the study from r²SCAN+rVV10's energies, in HSE06's gap of 3.5 eV, has (+1/0) unsettled at 0.06 eV; (0/−1) at 0.98 eV. That puts (0/−1) 2.49 eV below HSE06's conduction-band bottom. That study's energy at a charge of 0 isn't plain r²SCAN's, whose self-interaction tends to spread a carrier. The trapped hole's energy is taken from its orbital, as calculated in the same structure without that carrier.", "At a charge of −1, it has 4 S at 2.24 Å, where Ge had 4 S at 2.22 Å. At a charge of 0, with one unpaired electron and 66% of the atoms' spin on one S, it has 4 S at 2.21 to 2.31 Å, where Ge had 4 S at 2.22 Å. At a charge of +1, it has 4 S at 2.18 to 2.34 Å, where Ge had 4 S at 2.22 Å, and one S atom has moved 1.4 Å off its site.", "With self-interaction taken out, the study in r²SCAN traps a hole 0.98 eV from the valence-band top, at a charge of 0. Methods can differ by half an eV or more on such a carrier, even on one structure.", "The charge 0 is stable by only 0.06 eV, which is within this method's error, so it may not be stable at all.", "The remaining notes are on the crystal's structure and ground state.", "The crystal lies 8 meV per atom above another structure of this formula, a measured one (COD 1528803) in space group I-42d, whose strongest bonds, judged by their lengths, form a three-dimensional network."]}, "run_times": {"this_property": ["Our DFT code, r²SCAN DFPT permittivity and Born charges with their ground state (48 atoms, 16 k-points, 16-point k-mesh for the density and further k-points of its own for the field's response): 3.8 min on 16 vCPUs (AMD EPYC).", "Our DFT code, RPA@r²SCAN dielectric matrix at one q-point with its ground state (48 atoms, 2 k-points, 5,171 empty bands, 100 eV screening cutoff): 15 min on 16 vCPUs (AMD EPYC).", "Our DFT code, DD-RSH-CAM single point (48 atoms, 4 k-points): 3.1 min on 32 vCPUs (AMD EPYC).", "Our DFT code, DD-RSH-CAM's screened stand-in single point with band energies (48 atoms, 4 k-points, bands at 2 k-points): 6.4 min on 32 vCPUs (AMD EPYC).", "Our DFT code, r²SCAN single point, 2 runs (48 atoms): 10 s (8 k-points) and 20 s (36 k-points) on 16 vCPUs (AMD EPYC).", "Our DFT code, r²SCAN single point with band energies, 3 runs (48 atoms): from 15 s (8 k-points, bands at 15 k-points) to 27 s (8 k-points, bands at 37 k-points) on 16 vCPUs (AMD EPYC), summing to 63 s.", "Our DFT code, HSE06 single point with band energies (48 atoms, 4 k-points, bands at 2 k-points): 3.3 min on 32 vCPUs (AMD EPYC).", "Our DFT code, r²SCAN DFPT Γ-point phonons, permittivity and Born charges with their ground state (48 atoms, 16 k-points, 16-point k-mesh for the density and further k-points of its own for the field's response): 8.4 min on 16 vCPUs (AMD EPYC).", "pydefect, finite-size charge corrections, 18 runs: 2 to 5 s each on 4 vCPUs (Intel Xeon), summing to 50 s.", "Its runs, timed or not, include those on the perfect crystal, and the semilocal search for the defect's structures."]}}